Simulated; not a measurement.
{"formula": "CaPd4Al3", "space_group": "R-3m", "property": "relaxed structure and formation energy", "method": {"name": "r²SCAN", "program": "dft", "known_error": "On alloys and other crystals with few anions or none in our tests, it missed measured formation enthalpies by 0.05 eV per atom and volumes by 1.5% on average. Its competing phases and elements may have used any of our builds. Put on one zero, their energies agreed within 0.13 meV per atom in nine of ten, but about one magnetic run in fifty ended in another state."}, "notes": ["A learned potential took the relaxation's first steps, and DFT finished it. No distortion of lower symmetry was looked for, except any that an order of spins or orbitals brings, so the crystal may be unstable against one.", "The hull is built from a list of measured and predicted phases of these elements, in the same method. Most of those were relaxed by a learned potential and then loosely by DFT, which in a few left the potential's cell as it was.", "In our tests the cohesive energies of 22 transition metals missed by 0.4 eV per atom on average, and a compound carries its elements' errors in proportion.", "The states at the Fermi level are averaged over about 0.1 eV.", "A label such as Pd1 counts that element's sites, in the structure's order.", "The formation energy is relative to fcc Ca, fcc Pd (ferromagnetic in r²SCAN, unlike the real metal; the moments lower that metal by about 10 meV per Pd atom) and fcc Al.", "Our list of phases has no other structure of this formula, so none was compared."], "values": {"formation_energy_eV_per_atom": -0.837, "energy_above_hull_meV_per_atom": 61, "cohesive_energy_eV_per_atom": 4.49, "band_gap_eV": 0.0, "states_at_fermi_level_per_eV_per_atom": 0.37, "unenhanced_sommerfeld_coefficient_mJ_per_K2_per_mol_of_atoms": 0.88, "density_g_per_cm3": 6.72, "volume_Å3_per_atom": 16.88, "magnetic_order": "none", "dimensions_of_bonding": 3, "is_polar": false, "nearest_neighbours_Å": {"Pd–Al": 2.43, "Ca–Pd": 3.05}, "neighbours": {"Ca": "8 Pd (6 at 3.05 and 2 at 3.34 Å) and 6 Al at 3.43 Å", "Pd1": "7 Al (3 at 2.63 and 4 at 2.68 Å), 6 Pd (3 at 2.95 and 3 at 3.01 Å) and 1 Ca at 3.34 Å", "Pd2": "4 Al (1 at 2.43 and 3 at 2.56 Å), 3 Pd at 2.95 Å and 3 Ca at 3.05 Å", "Al1": "8 Pd (2 at 2.43 and 6 at 2.63 Å) [cube]", "Al2": "7 Pd (3 at 2.56 and 4 at 2.68 Å), 3 Al at 3.09 Å and 3 Ca at 3.43 Å"}, "lowest_mixture_of_other_formulas": [{"formula": "CaPd3Al2", "space_group": "Imma", "share_of_atoms": 0.75, "formation_energy_eV_per_atom": -0.888, "structure_is_from": "our own calculations"}, {"formula": "PdAl", "space_group": "P2_13", "share_of_atoms": 0.25, "formation_energy_eV_per_atom": -0.926, "structure_is_from": "the Materials Project"}], "energy_above_that_mixture_meV_per_atom": 61}, "structure": {"cell": {"a": 4.313, "c": 25.147}, "sites": [["Ca", "3a", 0, 0, 0], ["Pd", "6c", 0, 0, 0.1329], ["Pd", "6c", 0, 0, 0.4035], ["Al", "3b", 0, 0, 0.5], ["Al", "6c", 0, 0, 0.2393]], "relaxed_in": "r²SCAN", "before_relaxation": {"source": "a calculated one from the Alexandria database", "space_group": "R-3m", "cell": {"a": 4.351, "c": 25.151}, "sites": [["Ca", "3a", 0, 0, 0], ["Pd", "6c", 0, 0, 0.1326], ["Pd", "6c", 0, 0, 0.4024], ["Al", "3b", 0, 0, 0.5], ["Al", "6c", 0, 0, 0.2403]]}}, "notes_on_the_results": {"notes": ["No lower state came from starting with parallel spins."]}, "run_times": {"relaxation_and_ground_state": ["The learned potential PET-MAD, first guess at the structure, which DFT may not use (8 atoms): 14 s on 4 vCPUs (AMD EPYC).", "r²SCAN single point, 5 runs (8 atoms): from 7 s (81 k-points, spin-polarised) to 14 s (256 k-points, spin-polarised, light settings) on 4 vCPUs, summing to 49 s.", "r²SCAN relaxation (8 atoms, 338 k-points, 5 steps): 6 s on 16 vCPUs (AMD EPYC).", "r²SCAN single point with band energies (8 atoms, 392 k-points, bands at 180 k-points): 9 s on 16 vCPUs (AMD EPYC).", "Together these used 8.2 vCPU-minutes."]}}